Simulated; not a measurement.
{"series": "On SnF₄(001), a compound of Al hands one CH₃ to one Sn atom, and leaves with one of the surface's halogen atoms", "what_changes": "the ligands that stay", "about": "These values are gathered from the members' own records, and the series may have further members that aren't given here. A pair of members is compared in the methods that have both. The methods disagree on it if two put it in opposite orders, each by more than any stated margin, and it's otherwise too close to tell if one is within that margin. Signs are counted likewise. A percentage is null where the mean size is within the margin. Agreement between methods doesn't show that they're right.", "quantities": [{"quantity": "the barrier from the lowest earlier minimum on the surface to the saddle, in eV", "methods_and_checks": ["A model of a step in thermal atomic layer etching. Materials and reagents are varied systematically, so this pair needn't be a known or workable etch. A star marks what is bound to the surface. Each gas is the one written molecule, though some would condense or form dimers, as those of Al and Ga do strongly. Plane-wave PAW DFT on slabs in the DFT code, with no zero-point terms. A learned potential proposed the structures, r²SCAN+rVV10 converged them, and any other method is a single point on those. This sort missed our check against the temperatures at which chlorosilanes begin to exchange Cl for F on fluoride powders, which tests only an order. Over 14 cases, the path's highest point over the free reagent in r²SCAN+rVV10 put 16 of 22 like pairs (73%) in the measured order, where the mark was 75% and chance gives 50%. No other reagent or sort of surface was tested. Si(CH₃)₄, which doesn't react, lay above SiCl₄ on 5 of the 5 fluorides that have both values, where the mark was 5 of 6. No single step's measured barrier was found. RPBE has no dispersion term, so can put a state that dispersion binds, as it does a large adsorbed molecule, far too high. The methods' agreement is therefore also counted without it. A search with twice the effort and another seed led DFT to a highest saddle or a product over 0.1 eV lower in 8 of 28 repeated cases (by up to 1.19 eV), and to another sort of outcome in 3. On bare oxides alone, it found a lower one in 4 of 7. "], "members": [{"member": "Al(CH₃)₃", "note": "F* + Al(CH₃)₃ → CH₃* + AlF(CH₃)₂. Al goes to a terminal F of the same Sn atom. The Al–F bond is already made at the path's start, and its forming may have a barrier. The gap all but closes on the way. Its own record lists a doubt.", "r²SCAN+rVV10": 0.29, "HSE06-D3(BJ)": 0.27, "rev-vdW-DF2": 0.44, "RPBE": 0.57}, {"member": "AlCl(CH₃)₂", "note": "F* + AlCl(CH₃)₂ → CH₃* + AlFCl(CH₃). Al goes to a terminal F of the same Sn atom. The Al–F bond is already made at the path's start, and its forming may have a barrier. The gap all but closes on the way. Its own record lists a doubt. It counts from the gas bound at another site.", "r²SCAN+rVV10": 0.57, "HSE06-D3(BJ)": 0.61, "rev-vdW-DF2": 0.59, "RPBE": 0.67}], "agreement": {"margin": 0.03, "all methods but RPBE": {"on_each_member's_sign": {"agree": 2, "disagree": 0}, "on_each_pair's_order": {"agree": 1, "disagree": 0}}, "all methods": {"on_each_member's_sign": {"agree": 2, "disagree": 0}, "on_each_pair's_order": {"agree": 1, "disagree": 0}}, "HSE06-D3(BJ) against r²SCAN+rVV10": {"on_each_member's_sign": {"agree": 2, "disagree": 0}, "on_each_pair's_order": {"agree": 1, "disagree": 0}, "mean_difference": 0.01, "mean_absolute_difference_as_percent_of_the_mean_size": 7.0, "mean_absolute_difference_in_changes_between_members_as_percent_of_their_mean_size": 21.4}, "rev-vdW-DF2 against r²SCAN+rVV10": {"on_each_member's_sign": {"agree": 2, "disagree": 0}, "on_each_pair's_order": {"agree": 1, "disagree": 0}, "mean_difference": 0.085, "mean_absolute_difference_as_percent_of_the_mean_size": 19.8, "mean_absolute_difference_in_changes_between_members_as_percent_of_their_mean_size": 46.4}, "RPBE against r²SCAN+rVV10": {"on_each_member's_sign": {"agree": 2, "disagree": 0}, "on_each_pair's_order": {"agree": 1, "disagree": 0}, "mean_difference": 0.19, "mean_absolute_difference_as_percent_of_the_mean_size": 44.2, "mean_absolute_difference_in_changes_between_members_as_percent_of_their_mean_size": 64.3}}}, {"quantity": "the largest rise on the whole way from the reactants to the products, any desorption included, in eV", "methods_and_checks": ["A model of a step in thermal atomic layer etching. Materials and reagents are varied systematically, so this pair needn't be a known or workable etch. A star marks what is bound to the surface. Each gas is the one written molecule, though some would condense or form dimers, as those of Al and Ga do strongly. Plane-wave PAW DFT on slabs in the DFT code, with no zero-point terms. A learned potential proposed the structures, r²SCAN+rVV10 converged them, and any other method is a single point on those. This sort missed our check against the temperatures at which chlorosilanes begin to exchange Cl for F on fluoride powders, which tests only an order. Over 14 cases, the path's highest point over the free reagent in r²SCAN+rVV10 put 16 of 22 like pairs (73%) in the measured order, where the mark was 75% and chance gives 50%. No other reagent or sort of surface was tested. Si(CH₃)₄, which doesn't react, lay above SiCl₄ on 5 of the 5 fluorides that have both values, where the mark was 5 of 6. No single step's measured barrier was found. RPBE has no dispersion term, so can put a state that dispersion binds, as it does a large adsorbed molecule, far too high. The methods' agreement is therefore also counted without it. A search with twice the effort and another seed led DFT to a highest saddle or a product over 0.1 eV lower in 8 of 28 repeated cases (by up to 1.19 eV), and to another sort of outcome in 3. On bare oxides alone, it found a lower one in 4 of 7. "], "members": [{"member": "Al(CH₃)₃", "note": "F* + Al(CH₃)₃ → CH₃* + AlF(CH₃)₂. Al goes to a terminal F of the same Sn atom. The Al–F bond is already made at the path's start, and its forming may have a barrier. The gap all but closes on the way. Its own record lists a doubt.", "r²SCAN+rVV10": 1.09, "HSE06-D3(BJ)": 0.91, "rev-vdW-DF2": 0.9, "RPBE": 0.83}, {"member": "AlCl(CH₃)₂", "note": "F* + AlCl(CH₃)₂ → CH₃* + AlFCl(CH₃). Al goes to a terminal F of the same Sn atom. The Al–F bond is already made at the path's start, and its forming may have a barrier. The gap all but closes on the way. Its own record lists a doubt. ", "HSE06-D3(BJ)": 1.03, "rev-vdW-DF2": 0.91, "RPBE": 0.89}]}, {"quantity": "the saddle's energy from the gas, in eV", "methods_and_checks": ["A model of a step in thermal atomic layer etching. Materials and reagents are varied systematically, so this pair needn't be a known or workable etch. A star marks what is bound to the surface. Each gas is the one written molecule, though some would condense or form dimers, as those of Al and Ga do strongly. Plane-wave PAW DFT on slabs in the DFT code, with no zero-point terms. A learned potential proposed the structures, r²SCAN+rVV10 converged them, and any other method is a single point on those. This sort missed our check against the temperatures at which chlorosilanes begin to exchange Cl for F on fluoride powders, which tests only an order. Over 14 cases, the path's highest point over the free reagent in r²SCAN+rVV10 put 16 of 22 like pairs (73%) in the measured order, where the mark was 75% and chance gives 50%. No other reagent or sort of surface was tested. Si(CH₃)₄, which doesn't react, lay above SiCl₄ on 5 of the 5 fluorides that have both values, where the mark was 5 of 6. No single step's measured barrier was found. RPBE has no dispersion term, so can put a state that dispersion binds, as it does a large adsorbed molecule, far too high. The methods' agreement is therefore also counted without it. A search with twice the effort and another seed led DFT to a highest saddle or a product over 0.1 eV lower in 8 of 28 repeated cases (by up to 1.19 eV), and to another sort of outcome in 3. On bare oxides alone, it found a lower one in 4 of 7. "], "members": [{"member": "Al(CH₃)₃", "note": "F* + Al(CH₃)₃ → CH₃* + AlF(CH₃)₂. Al goes to a terminal F of the same Sn atom. The Al–F bond is already made at the path's start, and its forming may have a barrier. The gap all but closes on the way. Its own record lists a doubt.", "r²SCAN+rVV10": -0.46, "HSE06-D3(BJ)": -0.24, "rev-vdW-DF2": -0.24, "RPBE": 0.83}, {"member": "AlCl(CH₃)₂", "note": "F* + AlCl(CH₃)₂ → CH₃* + AlFCl(CH₃). Al goes to a terminal F of the same Sn atom. The Al–F bond is already made at the path's start, and its forming may have a barrier. The gap all but closes on the way. Its own record lists a doubt.", "r²SCAN+rVV10": -0.35, "HSE06-D3(BJ)": -0.15, "rev-vdW-DF2": -0.12, "RPBE": 0.89}], "agreement": {"margin": 0.03, "all methods but RPBE": {"on_each_member's_sign": {"agree": 2, "disagree": 0}, "on_each_pair's_order": {"agree": 1, "disagree": 0}}, "all methods": {"on_each_member's_sign": {"agree": 0, "disagree": 2}, "on_each_pair's_order": {"agree": 1, "disagree": 0}}, "HSE06-D3(BJ) against r²SCAN+rVV10": {"on_each_member's_sign": {"agree": 2, "disagree": 0}, "on_each_pair's_order": {"agree": 1, "disagree": 0}, "mean_difference": 0.21, "mean_absolute_difference_as_percent_of_the_mean_size": 51.9, "mean_absolute_difference_in_changes_between_members_as_percent_of_their_mean_size": 18.2}, "rev-vdW-DF2 against r²SCAN+rVV10": {"on_each_member's_sign": {"agree": 2, "disagree": 0}, "on_each_pair's_order": {"agree": 1, "disagree": 0}, "mean_difference": 0.225, "mean_absolute_difference_as_percent_of_the_mean_size": 55.6, "mean_absolute_difference_in_changes_between_members_as_percent_of_their_mean_size": 9.1}, "RPBE against r²SCAN+rVV10": {"on_each_member's_sign": {"agree": 0, "disagree": 2}, "on_each_pair's_order": {"agree": 1, "disagree": 0}, "mean_difference": 1.27, "mean_absolute_difference_as_percent_of_the_mean_size": 312.3, "mean_absolute_difference_in_changes_between_members_as_percent_of_their_mean_size": 45.5}}}, {"quantity": "the adsorption energy, in eV", "methods_and_checks": ["A model of a step in thermal atomic layer etching. Materials and reagents are varied systematically, so this pair needn't be a known or workable etch. A star marks what is bound to the surface. Each gas is the one written molecule, though some would condense or form dimers, as those of Al and Ga do strongly. Plane-wave PAW DFT on slabs in the DFT code, with no zero-point terms. A learned potential proposed the structures, r²SCAN+rVV10 converged them, and any other method is a single point on those. This sort missed our check against the temperatures at which chlorosilanes begin to exchange Cl for F on fluoride powders, which tests only an order. Over 14 cases, the path's highest point over the free reagent in r²SCAN+rVV10 put 16 of 22 like pairs (73%) in the measured order, where the mark was 75% and chance gives 50%. No other reagent or sort of surface was tested. Si(CH₃)₄, which doesn't react, lay above SiCl₄ on 5 of the 5 fluorides that have both values, where the mark was 5 of 6. No single step's measured barrier was found. RPBE has no dispersion term, so can put a state that dispersion binds, as it does a large adsorbed molecule, far too high. The methods' agreement is therefore also counted without it. A search with twice the effort and another seed led DFT to a highest saddle or a product over 0.1 eV lower in 8 of 28 repeated cases (by up to 1.19 eV), and to another sort of outcome in 3. On bare oxides alone, it found a lower one in 4 of 7. "], "members": [{"member": "Al(CH₃)₃", "note": "F* + Al(CH₃)₃ → CH₃* + AlF(CH₃)₂. The gas is bound as an adduct, by its Al to the surface's F. The gap all but closes on the way. Its own record lists a doubt.", "r²SCAN+rVV10": -0.76, "HSE06-D3(BJ)": -0.5, "rev-vdW-DF2": -0.67, "RPBE": 0.26}, {"member": "AlCl(CH₃)₂", "note": "F* + AlCl(CH₃)₂ → CH₃* + AlFCl(CH₃). The gas is bound as an adduct, by its Al to the surface's F. The gap all but closes on the way. Its own record lists a doubt.", "r²SCAN+rVV10": -0.92, "HSE06-D3(BJ)": -0.75, "rev-vdW-DF2": -0.7, "RPBE": 0.23}], "agreement": {"margin": 0.03, "all methods but RPBE": {"on_each_member's_sign": {"agree": 2, "disagree": 0}, "on_each_pair's_order": {"agree": 0, "disagree": 0, "too_close_to_tell": 1}}, "all methods": {"on_each_member's_sign": {"agree": 0, "disagree": 2}, "on_each_pair's_order": {"agree": 0, "disagree": 0, "too_close_to_tell": 1}}, "HSE06-D3(BJ) against r²SCAN+rVV10": {"on_each_member's_sign": {"agree": 2, "disagree": 0}, "on_each_pair's_order": {"agree": 1, "disagree": 0}, "mean_difference": 0.215, "mean_absolute_difference_as_percent_of_the_mean_size": 25.6, "mean_absolute_difference_in_changes_between_members_as_percent_of_their_mean_size": 56.2}, "rev-vdW-DF2 against r²SCAN+rVV10": {"on_each_member's_sign": {"agree": 2, "disagree": 0}, "on_each_pair's_order": {"agree": 0, "disagree": 0, "too_close_to_tell": 1}, "mean_difference": 0.155, "mean_absolute_difference_as_percent_of_the_mean_size": 18.5, "mean_absolute_difference_in_changes_between_members_as_percent_of_their_mean_size": 81.3}, "RPBE against r²SCAN+rVV10": {"on_each_member's_sign": {"agree": 0, "disagree": 2}, "on_each_pair's_order": {"agree": 0, "disagree": 0, "too_close_to_tell": 1}, "mean_difference": 1.08, "mean_absolute_difference_as_percent_of_the_mean_size": 129.2, "mean_absolute_difference_in_changes_between_members_as_percent_of_their_mean_size": 81.3}}}, {"quantity": "the reaction energy, in eV", "methods_and_checks": ["A model of a step in thermal atomic layer etching. Materials and reagents are varied systematically, so this pair needn't be a known or workable etch. A star marks what is bound to the surface. Each gas is the one written molecule, though some would condense or form dimers, as those of Al and Ga do strongly. Plane-wave PAW DFT on slabs in the DFT code, with no zero-point terms. A learned potential proposed the structures, r²SCAN+rVV10 converged them, and any other method is a single point on those. This sort missed our check against the temperatures at which chlorosilanes begin to exchange Cl for F on fluoride powders, which tests only an order. Over 14 cases, the path's highest point over the free reagent in r²SCAN+rVV10 put 16 of 22 like pairs (73%) in the measured order, where the mark was 75% and chance gives 50%. No other reagent or sort of surface was tested. Si(CH₃)₄, which doesn't react, lay above SiCl₄ on 5 of the 5 fluorides that have both values, where the mark was 5 of 6. No single step's measured barrier was found. RPBE has no dispersion term, so can put a state that dispersion binds, as it does a large adsorbed molecule, far too high. The methods' agreement is therefore also counted without it. A search with twice the effort and another seed led DFT to a highest saddle or a product over 0.1 eV lower in 8 of 28 repeated cases (by up to 1.19 eV), and to another sort of outcome in 3. On bare oxides alone, it found a lower one in 4 of 7. "], "members": [{"member": "Al(CH₃)₃", "note": "F* + Al(CH₃)₃ → CH₃* + AlF(CH₃)₂. The gap all but closes on the way. Its own record lists a doubt.", "r²SCAN+rVV10": -2.0, "HSE06-D3(BJ)": -2.07, "rev-vdW-DF2": -2.07, "RPBE": -1.84}, {"member": "AlCl(CH₃)₂", "note": "F* + AlCl(CH₃)₂ → CH₃* + AlFCl(CH₃). The gap all but closes on the way. Its own record lists a doubt.", "r²SCAN+rVV10": -1.84, "HSE06-D3(BJ)": -1.91, "rev-vdW-DF2": -1.91, "RPBE": -1.69}], "agreement": {"margin": 0.03, "all methods but RPBE": {"on_each_member's_sign": {"agree": 2, "disagree": 0}, "on_each_pair's_order": {"agree": 1, "disagree": 0}}, "all methods": {"on_each_member's_sign": {"agree": 2, "disagree": 0}, "on_each_pair's_order": {"agree": 1, "disagree": 0}}, "HSE06-D3(BJ) against r²SCAN+rVV10": {"on_each_member's_sign": {"agree": 2, "disagree": 0}, "on_each_pair's_order": {"agree": 1, "disagree": 0}, "mean_difference": -0.07, "mean_absolute_difference_as_percent_of_the_mean_size": 3.6, "mean_absolute_difference_in_changes_between_members_as_percent_of_their_mean_size": 0.0}, "rev-vdW-DF2 against r²SCAN+rVV10": {"on_each_member's_sign": {"agree": 2, "disagree": 0}, "on_each_pair's_order": {"agree": 1, "disagree": 0}, "mean_difference": -0.07, "mean_absolute_difference_as_percent_of_the_mean_size": 3.6, "mean_absolute_difference_in_changes_between_members_as_percent_of_their_mean_size": 0.0}, "RPBE against r²SCAN+rVV10": {"on_each_member's_sign": {"agree": 2, "disagree": 0}, "on_each_pair's_order": {"agree": 1, "disagree": 0}, "mean_difference": 0.155, "mean_absolute_difference_as_percent_of_the_mean_size": 8.1, "mean_absolute_difference_in_changes_between_members_as_percent_of_their_mean_size": 6.2}}}]}